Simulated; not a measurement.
{"formula": "Pd2Si", "space_group": "Pnma", "property": "pair of antisites", "of": {"defect": "Pd and Si on each other's sites", "charge": 0}, "method": {"name": "r²SCAN supercell, relaxed in a fixed cell", "program": "dft", "known_error": "It wasn't checked against measurement; in our tests larger cells changed it by up to 0.52 eV, and may change it by more where the two atoms aren't neighbours or leave their sites."}, "notes": ["Two nearby atoms of unlike elements, from among Pd and Si, were exchanged in a supercell of 48 atoms that repeats every 9.6 Å, and all atoms were relaxed in the fixed cell.", "An element's sites are numbered in the order in which the structure lists them."], "values": {"energy_to_exchange_two_nearby_atoms_eV": 2.75}, "structure": {"cell": {"a": 6.299, "b": 3.708, "c": 7.296}, "sites": [["Pd", "4c", 0.0294, 0.25, 0.1582], ["Pd", "4c", 0.1396, 0.25, 0.5707], ["Si", "4c", 0.2516, 0.25, 0.8767]], "relaxed_in": "r²SCAN", "starting_structure": "a calculated one from the Alexandria database"}, "ground_state": {"method": "r²SCAN", "program": "dft", "energy_above_hull_meV_per_atom": 0, "magnetic_order": "none"}, "notes_on_the_results": {"notes": ["The cheapest pair is Pd2–Si (2.34 Å), whose exchange takes 2.75 eV.", "The mean distance to the atoms that were nearest to each site goes from 2.42 to 2.45 Å with Si on Pd2's site (1 Pd and 3 Si, which end at 2.24 to 2.69 Å) and from 2.47 to 2.69 Å with Pd on Si's site (6 Pd and 1 Si, which end at 2.24 to 2.89 Å). Those atoms are each site's nearest before the swap, and needn't be so afterwards. The distances that shorten by 0.4 Å or more, to under 3.6 Å, are 1 Pd–Si from 2.97 to 2.51 Å, 1 Pd–Si from 3.09 to 2.65 Å and 1 Pd–Si from 3.65 to 3.08 Å.", "A learned potential (PET-OMat) gave DFT its first guesses, and found no other low minimum by pushing the atoms around this pair, leaving aside any in which it goes back. Also relaxed: Pd2–Si (2.43 Å), 0.49 eV higher; Pd1–Si (2.48 Å), 0.71 eV higher; Pd2–Si (2.47 Å), 0.83 eV higher. That comparison is only on the relaxation's coarser k-points. Further pairs were relaxed only with that potential, which puts Pd1–Si (2.58 Å) and Pd1–Si (2.81 Å) higher, though it can misrank them."]}, "run_times": {"this_property": ["The learned potential PET-OMat, relaxations of a supercell with an antisite pair (48 atoms, 6 defect positions): 36 s on 16 vCPUs (AMD EPYC).", "r²SCAN relaxation in a fixed cell, 5 runs (48 atoms, 3×3×3 k-mesh): from 41 s (5 steps) to 70 s (7 steps) on 16 vCPUs, summing to 4.3 min.", "r²SCAN single point, 10 runs: from 14 s (12 atoms, 864 k-points) to 2.1 min (48 atoms, 6×6×6 k-mesh) on 16 vCPUs, summing to 12 min.", "r²SCAN single point (12 atoms, 108 k-points): 10 s on 4 vCPUs (Intel Xeon).", "Together these used 4.5 vCPU-hours.", "Its runs, timed or not, include those on the perfect crystal."]}}